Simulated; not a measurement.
{"formula": "Sr3(PO4)2", "space_group": "R-3m", "property": "orbital make-up of the electronic states", "method": {"name": "r²SCAN, with Löwdin's projections of the states", "program": "our DFT code", "known_error": "In our tests on 61 crystals, our DFT code and VASP agreed within 0.05 eV on a centre and 1 point on a share nine times in ten, but another choice of orbitals often changes a share by 10 to 60% of itself, and typically moves a centre by 0.1 eV, or by 0.3 for an early metal's d and 0.7 for a metal's p."}, "notes": ["Our DFT code projects the states on free atoms' orbitals, made orthogonal by Löwdin's method, and our own script averages over energy, so counts and shares are approximate.", "A shell's centre is the mean energy of the middle 80% of its filled states, over all its element's atoms, and its marks are the means around their 10% and 90% points. Its count includes its share of the bonds, so a formally empty shell has one too.", "What a shell has below the lowest energy that is counted, as in the 2s bands of N, O and F, is left out, so its count can be short.", "Energies are from the valence-band top, and states are counted down to −12 eV. A shell may have gaps between its marks, so its centre is a mean and needn't be a level. Weight in a distant band can pull a mark far out, and the centre too.", "The shares of the highest filled and the lowest empty state are means over any states that are degenerate with them. Those within 0.3 eV can differ, since a flatter band nearby can outweigh that state.", "The rest of the states lies in shells that aren't named, such as most elements' outer s, or in no orbital, as between the atoms. At the lowest empty state it is so large that the named shells are a poor description. Most metals' empty p shells aren't projected on, so their neighbours' counts and shares take in part of that weight.", "The empty d shell of Sr is projected on for the shares, and not for the counts.", "The d shell of Sr is wide enough to take in part of the neighbours' states, so its weight in the filled states can be too high.", "The remaining notes are on the crystal's structure and ground state.", "The gap in r²SCAN is typically 20 to 30% too narrow, by our tests."], "values": {"filled_shells": {"P 3p": {"electrons_per_atom": 1.0, "centre_eV": -4.67, "lower_mark_eV": -5.2, "upper_mark_eV": -3.2}, "O 2p": {"electrons_per_atom": 5.1, "centre_eV": -2.33, "lower_mark_eV": -5.3, "upper_mark_eV": -0.4}}, "shares_within_0.3_eV_of_the_valence_band_top_percent": {"O 2p": 97, "Sr 4d": 2, "the rest": 1}, "shares_within_0.3_eV_of_the_conduction_band_bottom_percent": {"Sr 4d": 68, "P 3p": 5, "O 2p": 2, "the rest": 25}, "shares_of_the_highest_filled_state_percent": {"O 2p": 99, "the rest": 1}, "shares_of_the_lowest_empty_state_percent": {"Sr 4d": 12, "P 3p": 1, "O 2p": 1, "the rest": 86}}, "structure": {"cell": {"a": 5.391, "c": 19.822}, "sites": [["Sr", "3a", 0, 0, 0], ["Sr", "6c", 0, 0, 0.2066], ["P", "6c", 0, 0, 0.4067], ["O", "6c", 0, 0, 0.3294], ["O", "18h", 0.156, 0.844, 0.5668]], "relaxed_in": "r²SCAN", "starting_structure": "a measured one from the Crystallography Open Database"}, "ground_state": {"method": "r²SCAN", "program": "our DFT code", "energy_above_hull_meV_per_atom": 0, "magnetic_order": "none"}, "run_times": {"this_property": ["Our DFT code, r²SCAN single point with density of states, 2 runs (13 atoms, 6×6×6 k-mesh, 12×12×12 k-mesh for the density of states): 11 to 13 s each on 16 vCPUs (AMD EPYC).", "Of these, the runs added for the analysis of the shells used 3.5 vCPU-minutes.", "Of these, the runs added for the analysis of the band edges used 2.9 vCPU-minutes."]}}